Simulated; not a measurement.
{"formula": "LaAg3Sn2", "space_group": "C2/m", "property": "electric field gradients and quadrupole couplings", "method": {"name": "r²SCAN", "program": "dft", "known_error": "In our tests on 74 crystals, 83 quadrupole couplings of various elements lay typically 10% from the measured ones, and within 25% four times in five, though small ones can be far off."}, "notes": ["The gradients are for atoms at rest. Vzz is the tensor's principal value of largest size. A coupling is the size of eQVzz/h, for the isotope's tabulated quadrupole moment Q (Stone, IAEA, INDC(NDS)-0833, 2021). A site's number counts its element's sites in the structure's order.", "Spin–orbit coupling is left out, which can move the gradients at and beside Sn. In our tests it moved some heavy elements' by next to nothing, and Bi's in Bi₂Se₃ by over half."], "caution": "Some of these results are doubtful; see the notes after them.", "structure": {"cell": {"a": 17.45, "b": 4.664, "c": 7.33, "beta": 111.14}, "sites": [["La", "4i", 0.1267, 0, 0.1795], ["Ag", "4i", 0.0684, 0, 0.6829], ["Ag", "4i", 0.3083, 0, 0.09], ["Ag", "4i", 0.365, 0, 0.497], ["Sn", "4i", 0.2285, 0, 0.6876], ["Sn", "4i", 0.4844, 0, 0.186]], "relaxed_in": "r²SCAN", "starting_structure": "a calculated one from the Alexandria database"}, "values": {"sites": {"La": {"Vzz_1e21_V_per_m2": -3.3, "asymmetry": 0.77, "Vzz_axis": "along b", "isotope": "139La", "quadrupole_coupling_size_MHz": 16.5, "highest_NQR_line_MHz": 3.3}, "Ag1": {"Vzz_1e21_V_per_m2": 7.23, "asymmetry": 0.2}, "Ag2": {"Vzz_1e21_V_per_m2": -2.74, "asymmetry": 0.96}, "Ag3": {"Vzz_1e21_V_per_m2": -5.55, "asymmetry": 0.75}, "Sn1": {"Vzz_1e21_V_per_m2": -12.0, "asymmetry": 0.83}, "Sn2": {"Vzz_1e21_V_per_m2": 15.8, "asymmetry": 0.15}}}, "ground_state": {"method": "r²SCAN", "program": "dft", "energy_above_hull_meV_per_atom": 35, "magnetic_order": "none"}, "notes_on_the_results": {"notes": ["At Ag1, Ag2, Ag3, Sn1 and Sn2, a coarser mesh of k-points may change the gradient by up to a quarter, or by 0.04 × 10²¹ V/m² where it is small.", "Where the asymmetry is near 1, Vzz's sign and axis say little."]}, "run_times": {"this_property": ["r²SCAN single point with electric field gradients, 2 runs (12 atoms): 21 s (405 k-points) and 33 s (768 k-points) on 16 vCPUs (AMD EPYC)."]}}